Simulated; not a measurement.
{"formula": "Li2HgMnCl6", "space_group": "R3", "property": "effective masses", "method": {"name": "r²SCAN+U without spin–orbit coupling or phonons, as the bare bands' conductivity masses, averaged over each edge's carriers at 300 K", "program": "The DFT code and BoltzTraP2 26.3.1", "known_error": "We have no test on magnets, whose masses depend strongly on the functional and the U."}, "notes": ["A carrier's mass is the harmonic mean over directions.", "The distance to the next band is the least at one k-point, among the states within 0.1 eV of the edge.", "The masses are averaged over magnetic domains.", "The moments are held in their order, which a real crystal may have lost at 300 K. Another order, even of nearly the same energy, can halve or double a heavy mass.", "These masses can depend strongly on the U, and with the same U two codes differed by a quarter in one of our tests. Real carriers in such a crystal may hop as small polarons, which are left out.", "The remaining notes are on the crystal's structure and ground state.", "In our tests on five chlorides and bromides, the gap in r²SCAN with a U was up to 1.5 eV too narrow.", "r²SCAN+U can choose the wrong magnetic order, or give one to a crystal that really has none."], "values": {"electron_mass_mₑ": 0.74, "electron_masses_by_direction_mₑ": {"in the ab plane": 0.76, "along c": 0.7}, "electron_density_of_states_mass_mₑ": 0.69, "effective_density_of_conduction_states_at_300_K_per_cm3": 1.4e+19, "distance_to_the_next_conduction_band_of_its_spin_eV": 0.43, "hole_mass_mₑ": 2.5, "hole_masses_by_direction_mₑ": {"in the ab plane": 2.9, "along c": 1.9}, "hole_density_of_states_mass_mₑ": 3.5, "effective_density_of_valence_states_at_300_K_per_cm3": 1.6e+20, "distance_to_the_next_valence_band_of_its_spin_eV": 0.08}, "structure": {"cell": {"a": 6.467, "c": 17.67}, "sites": [["Li", "3a", 0, 0, 0], ["Li", "3a", 0, 0, 0.4893], ["Hg", "3a", 0, 0, 0.1975], ["Mn", "3a", 0, 0, 0.6889], ["Cl", "9b", 0.0137, 0.6665, 0.7559], ["Cl", "9b", 0.0215, 0.3155, 0.5923]], "relaxed_in": "r²SCAN+U (U = 1.7 eV on Mn)", "starting_structure": "a calculated one from the Alexandria database"}, "ground_state": {"method": "r²SCAN+U", "program": "dft", "energy_above_hull_meV_per_atom": 32, "magnetic_order": "antiferromagnetic"}, "notes_on_the_results": {"notes": ["The magnetic cell is twice as large as the crystal's primitive cell. That folds the bands, so the next band can be the same one, brought from another wavevector."]}, "run_times": {"this_property": ["r²SCAN+U single point with band energies, 5 runs (20 atoms, 108 k-points, spin-polarised): from 74 s (bands at 71 k-points) to 4.1 min (bands at 320 k-points) on 16 vCPUs (Intel Xeon), summing to 12 min.", "BoltzTraP2, band interpolation and Boltzmann transport (20 atoms, 8 bands, 593 irreducible k-points): 8 s on 4 vCPUs (Intel Xeon).", "Together these used 3.2 vCPU-hours."]}}